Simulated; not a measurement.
{"formula": "Sr4CaYCu4Co2O14", "space_group": "C2/m", "property": "Bader charges", "method": {"name": "r²SCAN+U (U = 3 eV on Cu and 2.3 eV on Co), with Bader's analysis of the density", "program": "our DFT code", "known_error": "In our tests on over 100 crystals, our DFT code's and VASP's mean charges of an element differed by 0.01 e in the median, and by about 0.3 e at most, in perchlorates, where our DFT code's match a calculation with all the electrons."}, "notes": ["Sites are numbered by element in the order of the structure's list, and are given only where an element's atoms differ by 0.05 e or more.", "A Bader charge is not an oxidation state: in a salt it's usually smaller, and in an alloy it also counts how the atoms share the space.", "Our own script averages the atoms' charges, and gives any maximum of the density on a bond between two like atoms of a non-metal or metalloid to those atoms.", "Electrons between the atoms, as in an electride, count as an atom's unless the density has a maximum there.", "The remaining notes are on the crystal's structure and ground state.", "r²SCAN+U can choose the wrong magnetic order, or give one to a crystal that really has none."], "caution": "The crystal's structure or ground state is in some doubt; see the notes after the results.", "values": {"mean_charges_e": {"Sr": 1.62, "Ca": 1.58, "Y": 2.23, "Cu": 1.1, "Co": 1.55, "O": -1.27}, "charges_of_unlike_sites_e": {"O1": -1.29, "O2": -1.28, "O3": -1.23, "O4": -1.29, "O5": -1.26}, "mean_basin_volumes_Å3": {"Sr": 16.2, "Ca": 10.9, "Y": 11.8, "Cu": 9.7, "Co": 10.7, "O": 13.4}}, "structure": {"cell": {"a": 7.677, "b": 7.625, "c": 12.099, "beta": 108.65}, "sites": [["Sr", "4i", 0.1414, 0, 0.2941], ["Sr", "4i", 0.3422, 0, 0.7014], ["Ca", "2a", 0, 0, 0], ["Y", "2b", 0, 0.5, 0], ["Cu", "8j", 0.1785, 0.2505, 0.8584], ["Co", "4h", 0, 0.312, 0.5], ["O", "4i", 0.1899, 0, 0.8716], ["O", "4i", 0.3218, 0, 0.1317], ["O", "4i", 0.3272, 0, 0.4981], ["O", "8j", 0.0661, 0.2546, 0.1308], ["O", "8j", 0.072, 0.2388, 0.6477]], "relaxed_in": "r²SCAN+U (U = 3 eV on Cu and 2.3 eV on Co)", "starting_structure": "a calculated one from the Materials Project"}, "ground_state": {"method": "r²SCAN+U", "program": "our DFT code", "energy_above_hull_meV_per_atom": 21, "magnetic_order": "ferrimagnetic"}, "notes_on_the_results": {"notes": ["The remaining notes are on the crystal's structure and ground state.", "In its magnetic order, a distortion shifts atoms by up to 0.01 Å, which is averaged out in the structure that is given.", "The ground state's Fermi level lies about 0.3 eV below a gap of about 0.6 eV, with 1 hole between them for every 26 atoms.", "The crystal comes out as a metal with its U, which suits insulators: a U favours moments, and an order of charges or orbitals that would open a gap can be missed."]}, "run_times": {"this_property": ["Our DFT code, r²SCAN+U single point with Bader charges (26 atoms, 324 k-points, spin-polarised): 3.3 min on 16 vCPUs (AMD EPYC)."]}}